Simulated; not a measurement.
{"formula": "Pd4Ag7Au", "space_group": "P-1", "property": "Mössbauer parameters", "of": {"nucleus": "197Au"}, "method": {"name": "r²SCAN", "program": "dft", "known_error": "Those of linear gold(I) were 11 to 38% too small, and those of square-planar gold(III) up to 1.9 mm/s off, most of all where the measured one is near zero."}, "notes": ["Spin–orbit coupling is left out, which can move the gradients at and beside Au. In our tests it moved some heavy elements' by next to nothing, and Bi's in Bi₂Se₃ by over half."], "values": {"sites": {"Au": {"isomer_shift_mm_per_s": null, "quadrupole_splitting_mm_per_s": -0.85, "Vzz_1e21_V_per_m2": -7.98, "asymmetry": 0.06, "Vzz_axis": "towards a neighbouring Pd"}}}, "structure": {"cell": {"a": 4.928, "b": 5.728, "c": 7.508, "alpha": 79.35, "beta": 71.29, "gamma": 90.01}, "sites": [["Pd", "2i", -0.0003, 0.3338, 0.6683], ["Pd", "2i", 0.5002, 0.9158, 0.3343], ["Ag", "1a", 0, 0, 0], ["Ag", "2i", 0.0037, 0.8357, 0.6625], ["Ag", "2i", 0.495, 0.4163, 0.3369], ["Ag", "2i", 0.4977, 0.7521, 0.0015], ["Au", "1c", 0, 0.5, 0]], "relaxed_in": "r²SCAN", "starting_structure": "a calculated one from the Alexandria database"}, "ground_state": {"method": "r²SCAN", "program": "dft", "energy_above_hull_meV_per_atom": 9, "magnetic_order": "none"}, "notes_on_the_results": {"notes": ["The parameters are for atoms at rest. Velocities are for the γ ray of 77.3 keV. The splitting has the sign of eQVzz, for the ground level's tabulated quadrupole moment Q of +547 mb (Stone, IAEA, INDC(NDS)-0833, 2021).", "At Au the isomer shift comes out as +1.23 mm/s.", "At Au, a coarser mesh of k-points changes the quadrupole splitting by 0.07 mm/s.", "By Löwdin's projections in the DFT code, Au's d orbitals hold 9.79 electrons, and dxy + dx²−y² − (dxz + dyz)/2 − dz² is +0.01, with z along the axis of Vzz. These counts move charge from anions to cations, so they compare only between sites with like neighbours, and to about 0.03 electron. A positive imbalance makes Vzz more positive, but uneven p orbitals, which aren't counted, often outweigh it.", "The isomer shift is against a source in Pt, from the density at the nucleus by a straight line that is fitted to the measured shifts of 12 sites. It misses those by nearly a fifth of their range, so the shift isn't given as a value."]}, "run_times": {"this_property": ["r²SCAN single point with electric field gradients (12 atoms, 1,056 k-points): 1.7 min on 16 vCPUs (Intel Xeon).", "r²SCAN single point with electric field gradients on a coarser k-mesh as a check (12 atoms, 480 k-points): 44 s on 16 vCPUs (Intel Xeon).", "r²SCAN single point (12 atoms, 480 k-points): 43 s on 16 vCPUs (AMD EPYC).", "Together these used 50 vCPU-minutes."]}}